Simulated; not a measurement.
{"formula": "Na4OI2", "space_group": "I4/mmm", "property": "surface energy and band edges", "of": {"face": "(1 0 0)", "termination": "Na4OI2, with Na4OI2 at 2.32 Å beneath it as cut"}, "method": {"name": "r²SCAN on a slab, with HSE06 for the band edges that are marked so", "program": "dft", "known_error": "In our tests on ten faces, ionisation energies were on average 0.4 eV off in HSE06 and 0.8 in r²SCAN, and up to 1.1 and 1.7 too low (MgO), and seven faces' affinities 0.3 and 0.4 eV off on average, and up to 0.9 and 1.2; the surface energy is untested."}, "notes": ["The band edges are the crystal's own, and leave out the face's states in the gap.", "The cut breaks 16.2 Na–I (3.29 to 3.36 Å) and 2.7 Na–O (2.32 Å) bonds per nm², for the two new faces together.", "The slab is bare and stoichiometric. A learned potential (PET-OMat) chose its cut and starting positions, from which r²SCAN relaxed it, with its middle held. A reconstruction may have been missed.", "The values leave out spin–orbit coupling.", "The remaining notes are on the crystal's structure and ground state.", "The gap in r²SCAN is typically 20 to 30% too narrow, by our tests."], "values": {"surface_energy_J_per_m2": 0.3, "ionisation_energy_eV": 4.59, "electron_affinity_eV": 1.58, "ionisation_energy_hse06_eV": 5.29, "electron_affinity_hse06_eV": 1.63, "gap_at_face_eV": 2.78, "empty_surface_states_below_conduction_bottom_eV": 0.24, "tensile_surface_stress_averaged_over_directions_N_per_m": 0.5, "outer_atoms_move_out_from_slab_middle_A": {"Na": -0.07, "O": -0.12, "I": 0.09}}, "structure": {"cell": {"a": 4.642, "c": 15.936}, "sites": [["Na", "4c", 0, 0.5, 0], ["Na", "4e", 0, 0, 0.142], ["O", "2a", 0, 0, 0], ["I", "4e", 0, 0, 0.348]], "relaxed_in": "r²SCAN", "starting_structure": "a measured one from the Crystallography Open Database", "slab": {"atoms": 56, "thickness_A": 18.6, "surface_cell": {"a": 4.64, "b": 15.94, "gamma": 90.0}}}, "ground_state": {"method": "r²SCAN", "program": "dft", "energy_above_hull_meV_per_atom": 0, "magnetic_order": "none"}, "run_times": {"this_property": ["The learned potential PET-OMat, first guess at the structure, which DFT may not use (7 atoms): 12 s on 4 vCPUs (AMD EPYC).", "The learned potential PET-OMat, screening and relaxations of candidate slabs, 3 runs (at most 128 atoms): from 34 s (1 face) to 3.4 min (13 faces) on 16 vCPUs (AMD EPYC), summing to 4.7 min.", "r²SCAN relaxation in a fixed cell (14 atoms, 16 k-points, cell with vacuum, 3 steps): 18 s on 4 vCPUs (Intel Xeon).", "r²SCAN relaxation in a fixed cell, 5 runs (cell with vacuum): from 6 s (21 atoms, 16 k-points, 2 steps) to 2.0 min (105 atoms, 4 k-points, 4 steps) on 16 vCPUs (Intel Xeon), summing to 4.5 min.", "r²SCAN single point, 8 runs: from 6 s (14 atoms, 9 k-points, cell with vacuum) to 72 s (35 atoms, 10 k-points, cell with vacuum) on 4 vCPUs, summing to 3.1 min.", "r²SCAN single point, 4 runs (cell with vacuum): from 32 s (70 atoms, 2 k-points) to 99 s (105 atoms, 4 k-points) on 16 vCPUs (Intel Xeon), summing to 4.0 min.", "r²SCAN single point with band energies, 3 runs (cell with vacuum): from 12 s (21 atoms, 25 k-points, bands at 17 k-points) to 3.6 min (105 atoms, 4 k-points, bands at 12 k-points) on 16 vCPUs (Intel Xeon), summing to 6.9 min.", "r²SCAN single point with band energies, 2 runs (7 atoms, bands at 1 k-point): 6 s (32 k-points) and 7 s (75 k-points) on 4 vCPUs (Intel Xeon).", "HSE06 single point (7 atoms, 32 k-points): 8 s on 16 vCPUs (AMD EPYC).", "HSE06 single point, 3 runs (cell with vacuum): from 16 s (14 atoms, 9 k-points) to 3.6 min (70 atoms, 2 k-points) on 16 vCPUs (Intel Xeon), summing to 4.6 min.", "Together these used 6.9 vCPU-hours.", "These runs were for 3 cuts of its faces together."]}}